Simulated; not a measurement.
{"formula": "CoRu", "space_group": "Pmma", "property": "phonon-limited electrical resistivity", "method": {"name": "An attempt at harmonic phonons and their coupling to each spin's electrons by linear response in PBEsol, without spin–orbit coupling, and then at the Boltzmann equation with the spins held as they came out, whose result our own script scales to the converged plasma energies", "program": "dft"}, "notes": ["The resistivity is the ordered model's. Scattering by disorder is left out, and can far outweigh the phonons', so the disordered alloy's may be many times higher.", "Magnons and disorder of the spins are left out. They add to the resistivity and mix the two spins' currents, the more so the nearer the ordering temperature is, which isn't calculated here.", "These numbers are for spins that are held in order, which can itself make directions differ. If the real crystal orders only below 300 K, or not at all, then at 300 K its current isn't polarised, and any disordered moments may scatter more than the phonons do.", "It's in PBEsol since the DFT code's linear response in r²SCAN doesn't take magnets.", "The remaining notes are on the crystal's structure and ground state.", "r²SCAN puts the magnetic metals Cr, Fe and Co too low in energy beside many of their compounds, so one that has been made can seem unstable, most of all where that element is among its competing phases.", "r²SCAN can give a metal moments that are too large, or that the real one lacks, and can choose the wrong order."], "caution": "Some of these results are doubtful; see the notes after them.", "structure": {"cell": {"a": 4.134, "b": 2.654, "c": 4.422}, "sites": [["Co", "2e", 0.25, 0, 0.1644], ["Ru", "2f", 0.25, 0.5, 0.6747]], "relaxed_in": "r²SCAN", "starting_structure": "an ordered model of a disordered alloy, made by putting other elements into a structure from the Materials Project or the Crystallography Open Database and relaxing it with the learned potential PET-OMat"}, "values": {"resistivity_300K_microohm_cm": null}, "ground_state": {"method": "r²SCAN", "program": "dft", "energy_above_hull_meV_per_atom": 183, "magnetic_order": "antiferromagnetic"}, "notes_on_the_results": {"notes": ["No value is given. PBEsol loses or turns 68% of its moments, so the response would be of another state than the ground state's. Either state may be the real one.", "The run's numbers follow all the same. They may be far off.", "The DFT code relaxed the crystal again in PBEsol, starting from the ground state's magnetic order, where its volume is 3.6% smaller. The moments within its atoms' spheres are 70% smaller than the ground state's. Linear response gave its harmonic phonons and their coupling to each spin's electrons, on a mesh that stands for a supercell 12 Å wide.", "With the spins held as they came out, the Boltzmann equation gives a perfect crystal 22.3 μΩ cm from phonons at 300 K, as the inverse of its mean conductivity. It is 19.1 along a, 22.2 along b and 27.1 along c. The mean free path, weighted by the current, is 3.29 nm.", "Carriers, in PBEsol: those of each spin have a plasma energy of 3.88 eV and 0.70 states per eV per atom, with λ = 0.61 and λ_tr = 0.63. λ_tr counts each collision by how much it turns the current.", "The two spins conduct alike along every direction, so the current isn't polarised.", "By Drude's formula, the resistivity is scaled from the plasma energies on the Fermi surface's mesh to the converged ones. On half as many points along each axis of that mesh, it differs by up to 3%. For any spin that carries much of the current, the full mesh's density of states is within 3% of the converged one. The phonons' own mesh wasn't refined. The phonons were calculated directly at only some of the wavevectors that would double the magnetic cell, so an instability there could be missed. They are only interpolated at q = (0, 0, 0.25), q = (0, 0.5, 0), q = (0.5, 0, 0), q = (0.5, 0, 0.25), q = (0.5, 0.5, 0) and q = (0.5, 0.5, 0.25) in the reciprocal axes of the cell that is given."], "on_the_method": {"known_error": "It leaves out magnons and disorder of the spins, and in our tests it gave 0.24 to 0.79 times the measured resistivities of seven magnets that are ordered at 300 K, and Fe's current a polarisation of 21%, against 77% measured in a film (arXiv:2412.20531). Those runs had passed the checks that this one failed."}}, "run_times": {"this_property": ["PBEsol single point, 2 runs (8 atoms, spin-polarised): 7 s (100 k-points) and 21 s (936 k-points) on 4 vCPUs (AMD EPYC).", "PBEsol relaxation (8 atoms, 360 k-points, spin-polarised, 6 steps): 10 s on 16 vCPUs (AMD EPYC).", "PBEsol DFPT electron–phonon coupling with its ground state and Boltzmann resistivity (8 atoms, 486 k-points, 18-point q-mesh, 9,216-point fine k- and q-mesh, spin-polarised): 1.9 h on 60 vCPUs (Intel Xeon).", "Together these used 116 vCPU-hours."]}}